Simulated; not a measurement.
{"formula": "Gd11Y5O24", "space_group": "C2", "property": "lattice thermal conductivity", "of": {"temperature_K": 600}, "method": {"name": "the phonons' Boltzmann equation with three-phonon, four-phonon and isotope scattering but none by spins, and wave-like tunnelling between branches, on forces from r²SCAN", "program": "The DFT code, phono3py 4.13 and FourPhonon 1.3, with our own scripts for the force constants", "known_error": "In our test of r²SCAN near 300 K on 44 crystals that are bonded in three dimensions, it lay typically 13% above single crystals' measured values and 50% above polycrystals', and one in ten was off by a factor of 2. None of those was a metal or a magnet, or held hydrogen."}, "notes": ["Gd and Y are ordered here on sites with like surroundings, over which a real sample may mix them at random. The conductivity is the ordered model's. Scattering by disorder is left out, so the disordered alloy's may be several times lower, above all where it mixes unlike masses.", "The conductivity is a mean over directions, for the perfect lattice as it is at 0 K, whether or not that survives to this temperature.", "The force constants were fitted to the forces in 142 randomly displaced supercells, with Born charges found by perturbation theory with PBEsol, on the crystal as relaxed in that.", "The forces are those of the ferrimagnetic state that was calculated, at 0 K. Heat that the spins carry is left out, and so is their scattering of phonons. That scattering would lower the lattice's part, above all where the spins are disordered. In our test at 300 K, MnF₂, MnO and MnTe, and NiO and Fe₂O₃ with a U, came out at 0.7 to 1.4 times their measured conductivities, but Cr₂O₃ at 3.4 times.", "The strongest bonds set the cubic forces' share, which says little of a loosely held atom.", "The carriers' medians are weighted by the heat that each mode carries, and that of the free path needn't be the product of the other two. These medians follow whichever modes still carry the heat, so more scattering can raise them.", "Branches are counted from the lowest at each wavevector.", "The phonons' mesh has 150 wavevectors, and a listed mode's share of the heat is that of all its equivalent wavevectors together. The modes nearest Γ also stand for the longer waves that the mesh misses, so their shares, and those of the lowest frequencies, depend on the mesh.", "Tunnelling between branches is in the conductivity, and is left out of the shares of the heat and of the medians.", "An element's sites are numbered in the order in which the structure lists them.", "The heat capacity and the diffusivity too are the vibrations' alone.", "Wavevectors q are in the reciprocal axes of the conventional cell.", "The remaining notes are on the crystal's structure and ground state.", "The gap in r²SCAN is typically 20 to 30% too narrow, by our tests.", "r²SCAN can choose the wrong magnetic order, or give one to a crystal that really has none."], "values": {"conductivity_W_per_m_K": 4.8, "conductivity_by_axis_W_per_m_K": {"a": 4.6, "b": 4.8, "c": 4.8}, "principal_conductivities_W_per_m_K": [4.6, 4.8, 5.0], "isotopically_pure_conductivity_W_per_m_K": 4.8, "conductivity_in_100_nm_grains_W_per_m_K": 3.1, "conductivity_by_axis_within_one_100_nm_grain_W_per_m_K": {"a": 3.0, "b": 3.1, "c": 3.1}, "frequency_below_which_heat_is_carried_in_100_nm_grains_cm-1": {"50%": 58, "90%": 117}, "percent_of_heat_by_the_lowest_three_branches_in_100_nm_grains": 68, "lattice_thermal_diffusivity_mm2_per_s": 1.9, "isochoric_heat_capacity_MJ_per_m3_K": 2.54, "heat_carriers": {"median_free_path_nm": 64, "median_speed_km_per_s": 2.8, "median_lifetime_ps": 17, "percent_of_heat_capacity_that_carries_half_the_heat": 0.43}, "frequency_below_which_heat_is_carried_cm-1": {"50%": 49, "90%": 98}, "percent_of_heat_by_frequency_cm-1": {"0 to 40": 34, "40 to 60": 32, "60 to 80": 17, "80 to 100": 7, "100 to 120": 4, "120 to 140": 2, "over 140": 4}, "percent_of_heat_by_branch": {"1": 29, "2": 24, "3": 26, "4": 4, "5": 2, "6": 1, "7 to 120": 14}, "modes_that_carry_the_most_heat": [{"branch": 3, "at": "q = (0, 1/5, 0)", "equivalent_wavevectors": 2, "frequency_cm-1": 34, "speed_km_per_s": 5.5, "lifetime_ps": 46, "percent_of_heat": 4.3}, {"branch": 3, "at": "q = (1/3, 0, −1/5)", "equivalent_wavevectors": 2, "frequency_cm-1": 42, "speed_km_per_s": 5.5, "lifetime_ps": 25, "percent_of_heat": 3.1}, {"branch": 3, "at": "q = (0, 0, 1/5)", "equivalent_wavevectors": 2, "frequency_cm-1": 50, "speed_km_per_s": 5.5, "lifetime_ps": 20, "percent_of_heat": 2.9}, {"branch": 3, "at": "q = (1/3, 1/5, −1/5)", "equivalent_wavevectors": 4, "frequency_cm-1": 55, "speed_km_per_s": 5.5, "lifetime_ps": 14, "percent_of_heat": 2.8}, {"branch": 1, "at": "q = (1/3, 0, −1/5)", "equivalent_wavevectors": 2, "frequency_cm-1": 21, "speed_km_per_s": 2.8, "lifetime_ps": 84, "percent_of_heat": 2.6}, {"branch": 3, "at": "q = (0, 1/5, 1/5)", "equivalent_wavevectors": 4, "frequency_cm-1": 62, "speed_km_per_s": 5.4, "lifetime_ps": 12, "percent_of_heat": 2.6}, {"branch": 3, "at": "q = (1/3, 0, 0)", "equivalent_wavevectors": 2, "frequency_cm-1": 57, "speed_km_per_s": 5.4, "lifetime_ps": 20, "percent_of_heat": 2.5}, {"branch": 1, "at": "q = (0, 0, 1/5)", "equivalent_wavevectors": 2, "frequency_cm-1": 24, "speed_km_per_s": 2.6, "lifetime_ps": 71, "percent_of_heat": 2.4}], "heat_capacity_weighted_anharmonic_linewidth_percent_of_frequency": 3.3, "cubic_forces_at_classical_thermal_displacements_percent_of_harmonic": 21, "four_phonon_percent_of_heat_carrying_phonons_scattering": 5, "tunnelling_percent_of_conductivity": 15}, "structure": {"cell": {"a": 15.182, "b": 10.738, "c": 10.741, "beta": 134.95}, "sites": [["Gd", "2a", 0, -0.0003, 0], ["Gd", "2a", 0, 0.5, 0], ["Gd", "2b", 0, 0.4355, 0.5], ["Gd", "4c", 0.2173, 0.9673, 0.4679], ["Gd", "4c", 0.2181, 0.4677, 0.9682], ["Gd", "4c", 0.2495, 0.217, 0.7171], ["Gd", "4c", 0.2498, 0.7182, 0.7816], ["Y", "2b", 0, 0.9346, 0.5], ["Y", "4c", 0.0005, 0.217, 0.7499], ["Y", "4c", -0.0002, 0.7181, 0.2502], ["O", "4c", 0.0962, 0.0871, 0.4871], ["O", "4c", 0.0976, 0.3463, 0.9868], ["O", "4c", 0.0978, 0.5892, 0.7084], ["O", "4c", 0.0978, 0.8463, 0.2086], ["O", "4c", 0.1279, 0.8588, 0.7786], ["O", "4c", 0.1288, 0.0783, 0.9769], ["O", "4c", 0.1287, 0.3563, 0.4761], ["O", "4c", 0.1288, 0.5782, 0.2814], ["O", "4c", 0.1375, 0.816, 0.5175], ["O", "4c", 0.1394, 0.6204, 0.0179], ["O", "4c", 0.1396, 0.1202, 0.2616], ["O", "4c", 0.1396, 0.3155, 0.7608]], "relaxed_in": "r²SCAN", "starting_structure": "a guess, made by putting other elements into another crystal's structure, and relaxing or resizing it with learned potentials"}, "ground_state": {"method": "r²SCAN", "program": "dft", "energy_above_hull_meV_per_atom": 0, "magnetic_order": "ferrimagnetic"}, "notes_on_the_results": {"notes": ["The direction of the lowest principal value lies 2° from a.", "The conductivity would be 4% higher without four-phonon scattering, and unchanged in the relaxation-time approximation.", "Our own correction for the longest sound waves, which phono3py's mesh samples poorly, gives 16% of the conductivity.", "The grains' walls are taken to scatter every phonon. The conductivity in grains includes 0.73 W/(m K) of tunnelling, which was calculated again with the walls' scattering added to the modes' widths. The values by axis within one grain include tunnelling.", "Tunnelling isn't calculated again for the mean values without four-phonon scattering and with one isotope of each element, but is held at 0.73 W/(m K).", "By the fitted force constants, the lowest optical mode at Γ is 95 cm⁻¹, with 93% of its kinetic energy on Gd (32% on Gd6 and 25% on Gd7); and the lowest mode of the waves that double the cell, at q = (0, 0, 1/2), is 56 cm⁻¹, moving the atoms mostly along a, with 75% of its kinetic energy on Gd (25% on Gd5 and 15% on Gd7), 13% on Y and 12% on O. A mode can be low because its atoms are heavy, so these shares needn't show which atom is held most loosely.", "A separate calculation of its harmonic spectrum, by frozen waves, found no imaginary mode at its own wavevectors."]}, "run_times": {"this_property": ["Drawing of randomly displaced supercells: 10 s on 4 vCPUs (Intel Xeon).", "r²SCAN single point, 146 runs (spin-polarised): from 37 s (120 atoms, 2 k-points) to 4.2 min (200 atoms, 4 k-points) on 16 vCPUs, summing to 4.4 h.", "PBEsol single point, 2 runs (40 atoms, spin-polarised): 24 s (24 k-points) and 44 s (4×4×4 k-mesh) on 16 vCPUs (AMD EPYC).", "PBEsol relaxation (40 atoms, 24 k-points, spin-polarised, 6 steps): 35 s on 16 vCPUs (AMD EPYC).", "PBEsol single point with band energies, 2 runs (40 atoms, 4×4×4 k-mesh, spin-polarised): 69 s (bands at 15 k-points) and 2.3 min (bands at 69 k-points) on 16 vCPUs (AMD EPYC).", "PBEsol DFPT permittivity and Born charges with their ground state (40 atoms, 24 k-points, further k-points of its own for the field's response, spin-polarised): 2.4 min on 16 vCPUs (AMD EPYC).", "phono3py and FourPhonon, phonon Boltzmann transport with three-phonon scattering and randomly sampled four-phonon processes, after a fit of force constants to given forces (40 atoms, 150 three-phonon q-points): 55 min on 16 vCPUs (AMD EPYC).", "Together these used 87 vCPU-hours."]}}